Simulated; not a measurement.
{"title": "F• breaking the Si–O back bond of (*O)₂SiF₂, from the Si side, on amorphous SiO₂ with 4.1 F per nm² (after 1 HF), at site 1", "sort": "a radical's attack on a back bond", "process": "chemical etching, by neutral molecules or atoms in a vacuum, with no ions, light or solvent", "equation": "(*O)₂SiF₂ + F(g) → (*O)SiF₃ + *O•", "notation": "A star marks an atom that is bound to the rest of the solid, a dot a dangling bond, and (g) one molecule or atom in the gas.", "surface": "amorphous SiO₂ with 4.1 F per nm². The surface had already been through (*O)₃SiF + HF(g) → (*O)₂SiF₂ + *OH. Each earlier step gave the lowest such product that a search found, whatever its barrier. The values are those of this slab's site 1 alone, and a glass's other sites can differ widely, even with the same formula.", "molecules": ["F, fluorine atom"], "series": [{"series": "A radical breaks one of a surface atom's bonds (the surface: amorphous SiO₂ with 4.1 F per nm²; the site: 1; the bond: to *O (a back bond); the atom's end groups: F₂; the atom's bonds to the solid: 2; the atom that the radical attacks: the reacting one; the earlier steps: 1 × HF)", "what_changes": "the etchant", "here": "F"}, {"series": "A radical breaks one of a surface atom's bonds (the etchant: F; the atom's end groups: F₂; the atom's bonds to the solid: 2; the atom that the radical attacks: the reacting one; the earlier steps: 1 × HF; the kind of bond: one to the solid)", "what_changes": "the surface and its site, and where an atom has unlike bonds the one that breaks", "here": "amorphous SiO₂ with 4.1 F per nm²; site 1; (*O)₂SiF₂; bond to *O (a back bond)"}, {"series": "A radical breaks one of a surface atom's bonds (the etchant: F; the surface: amorphous SiO₂ with 4.1 F per nm²; the site: 1; the atom's end groups at first: F; the atom that the radical attacks: the reacting one; the kind of bond: one to the solid; the earlier steps' gas: HF)", "what_changes": "the number of earlier steps on that atom", "here": "1, (*O)₂SiF₂, bond to *O (a back bond)"}], "method": {"slab": "The slab was cut from a glass that the learned potential PET-MAD-S 1.6 quenched from the melt, and that r²SCAN+rVV10 relaxed to zero stress. Its lower part is held, and the cut bonds there are capped with H or OH. That potential chose which silanols to condense, and annealed the top, and r²SCAN+rVV10 then chose among several forms. F took the place of every silanol's OH, and one Si bears two. For this record DFT relaxed all but the 34 held atoms of the slab's 97 (Si₂₉H₇O₅₄F₇), in a periodic cell of 12.05 by 12.04 Å at 91° (1.45 nm²) that is 25 Å high.", "dft": "Plane-wave PAW DFT, with a cutoff of 570 eV (around which the plane waves fade out), the Γ point alone, Gaussian smearing of 0.01 eV and a dipole correction. Each gas is one molecule in a box, at the same cutoff. Structures were converged on r²SCAN+rVV10's own forces, to 0.03 eV/Å unless a doubt says otherwise, by our optimiser, in which a learned potential only chooses the next point. Each energy is then a single point with a search for lower electronic states, magnetic ones included. The values in HSE06-D3(BJ), rev-vdW-DF2, RPBE and ωB97M-V are such single points on r²SCAN+rVV10's structures, and not those methods' own minima or saddles. RPBE has no dispersion term, so can put a state that dispersion binds, as it does a large adsorbed molecule, far too high.", "search": "Paths were searched with the potential PET-MAD (PET-MAD-S 1.6, learned from r²SCAN without spin), with D3(BJ) added. From 2 choices of reacting atoms it relaxed 112 poses with the bonds half made, tried to climb from 17 of them to saddles, and drove the bonds from 10 other starts, and found 7 paths, repeats included. The lowest paths, if any, were then tried in DFT. A lower path, or another reaction altogether, may exist. Any barrier between the gas and the path's start wasn't searched for in DFT. Beside those counts, a second search from 38 new starts, with another learned potential, offered DFT one further path. Paths that begin after some other reaction were refused. The lowest product was also sought by a second search, from new starts. Products with no other broken bond were also sought from every side of the bond. DFT's best path from those searches began with the radical already bound. In a further try DFT led the etchant to the bond along 5 open lines, which PET-MAD had helped to choose. On a line, one of the etchant's atoms was held near points 0.2 Å apart while the rest relaxed roughly, and was then let go. Saddles were sought freely from the humps of any line that ended as asked. Of 5 starts, 5 gave the step's new bonds with no other change, and none took the etchant to another atom or bond. The path that is given came from that try.", "clusters": "A value “on a cluster” is the slab's in ωB97M-V, plus the named method's less ωB97M-V's on H4F3O2Si2, which is cut from each structure around the reacting atoms, with H on its 4 cut bonds. A gas is its own cluster. Those runs are the DFT code's, all-electron and scalar-relativistic, with the functionals in x2c-TZVPPall with added diffuse functions, and with no counterpoise correction. CCSD(T) is on restricted Hartree–Fock orbitals, with a frozen core and frozen natural orbitals, in x2c-TZVPPall, and MP2 adds the step to x2c-QZVPPall with diffuse functions, without extrapolating. Whatever the cluster leaves out, such as most of a molecule's binding by dispersion, stays the hybrid's. As a test of the cut, the change from r²SCAN+rVV10 to ωB97M-V in the reaction energy differs by 0.01 eV between cluster and slab, or 1% of that value.", "zero_point_terms": "They are harmonic, from the vibrations of 7 atoms at and around the reacting bonds, with all the others held.", "warnings": "The optimiser's points go through the program's interface for dynamics, which can warn of a trajectory's energy whenever the search jumps to an unrelated structure. A real change of electronic state at a given structure shows against its single point, and is then listed as a doubt."}, "known_errors": ["For five abstractions of H from silanes and germane by H or Br atoms in the gas, whose measured activation energies are 0.03 to 0.22 eV, r²SCAN+rVV10 and HSE06-D3(BJ) gave no barrier, and CCSD(T) on r²SCAN+rVV10's paths was 67% too low, so all missed our mark. The highest step of one atom's removal didn't predict the measured activation energies of eight whole etches of Si and SiO₂, and missed our mark. Three of those, all by halogens or their atoms, had a stage for which no path to a stable product was found, and the other five were off by 0.8 eV on average (about 80%).", "In a random 44 steps with a whole barrier, a harder search from another seed moved that by a mean 0.04 eV (3%), and lowered no highest saddle by over 0.05 eV, but in two it found only a barrier 0.3 or 0.5 eV (5 or 48%) higher. Of eight with a partial or stray path, it lowered one by 1.05 eV (75% of those barriers' mean). Of 11 with no barrier, it gave a saddle in one. ", "Energies are electronic ones, extrapolated to no smearing, with no zero-point, thermal or entropy terms and no spin–orbit coupling. They hold for this slab and coverage, and the slab's size wasn't varied for this case.", "A surface that earlier steps prepared may not be in its lowest form. "], "doubts": ["Semilocal DFT spreads an unpaired electron too widely, which usually lowers a radical's barriers, and can remove them."], "reacting_bonds": {"mechanism_searched": "The radical binds to the reacting Si atom, and the bond parts. An attack on the bond's other atom is another step.", "site_and_mechanism": "directly", "bonds_to_form": ["Si74–F98"], "bonds_to_break": ["Si74–O77"]}, "outcome": "No barrier was found along this path. DFT followed it to the reacted state. It starts 0.06 eV below the reactants apart, with the gas's nearest atom 3.1 Å from one of the surface's. The etchant was led in along one line, and was let go 1.8 Å from the atom at which it was aimed. The old bond then still held, and was opened by a rough scan of its length. From any point to a later one the energy rose by no more than 0.01 eV. The gas can also stay whole, as the adsorbed complex, and the barrier from that is unknown. A free etchant may well be drawn to another atom first.", "values": [{"quantity": "barrier from the path's start to its end", "definition": "No saddle was found, in r²SCAN+rVV10. The other methods didn't test that.", "eV": {"r²SCAN+rVV10": 0.0}}, {"quantity": "adsorption energy", "definition": "The energy of the adsorbed complex less that of the reactants apart. It's negative where the gas binds, before it reacts. Only places near the reacting sites were searched.", "eV": {"r²SCAN+rVV10": -0.42, "CCSD(T) on a cluster": -0.1, "HSE06-D3(BJ)": -0.1, "rev-vdW-DF2": -0.58, "RPBE": -0.16, "ωB97M-V": -0.1}, "agreement": "The slab's 4 methods with dispersion agree on the sign, and span 0.48 eV, or 114% of r²SCAN+rVV10's value. RPBE, without dispersion, has the same sign as r²SCAN+rVV10.", "zero_point_term_to_add_eV": {"r²SCAN+rVV10": 0.03}}, {"quantity": "reaction energy", "definition": "The energy of the path's end less that of the reactants apart. It's negative where the step releases energy. The product is the minimum in which this path ends, and may not be the lowest.", "eV": {"r²SCAN+rVV10": -1.09, "CCSD(T) on a cluster": -0.81, "HSE06-D3(BJ)": -0.83, "rev-vdW-DF2": -1.17, "RPBE": -0.79, "ωB97M-V": -0.89}, "agreement": "The slab's 4 methods with dispersion agree on the sign, and span 0.34 eV, or 31% of r²SCAN+rVV10's value. RPBE, without dispersion, has the same sign as r²SCAN+rVV10.", "zero_point_term_to_add_eV": {"r²SCAN+rVV10": 0.02}}], "notes": ["A separate search over sites and conformers found no product of this equation alone that lies more than 0.05 eV below this path's."], "states": {"about": "All of these are r²SCAN+rVV10's, unless a key names another method. An atom's number is its place in the cell, and a bonded neighbour is any atom within about 1.3 times the sum of the covalent radii, which at a saddle can be a mere contact. Energies count from the surface before the step, with any arriving gas far away. Atoms' moments are Hirshfeld's. A slab's gap and edges are those of the whole thin slab at its k-points, surface states and underside included, so they aren't the material's own. The dipole is the whole cell's, and is positive where its positive end is on top.", "in_order": [{"state": "the surface before the step", "is": "a minimum", "lengths_Å": {"Si74–O77": 1.6}, "bonded_neighbours_Å": {"Si74": "F96 1.56, F94 1.57, O77 1.60, O63 1.60", "O77": "Si69 1.60, Si74 1.60"}, "bader_charges_e": {"Si74": 3.38, "O77": -1.68}, "gap_eV": {"r²SCAN+rVV10": 6.53, "HSE06-D3(BJ)": 7.69}, "band_edges_from_the_vacuum_eV": {"r²SCAN+rVV10": {"highest_filled": -8.85, "lowest_empty": -2.32}, "HSE06-D3(BJ)": {"highest_filled": -9.82, "lowest_empty": -2.13}}, "dipole_e_Å": -0.87, "angles_deg": {"Si74–O77–Si69": 156}}, {"state": "the arriving gas", "is": "an atom of F", "bonded_neighbours_Å": {"F98": "none"}, "bader_charges_e": {"F98": 0.0}, "moments_muB": {"molecule": 1.0, "F98": 1.0}}, {"state": "the adsorbed complex", "is": "a minimum off the path, the lowest that was found with the gas whole, which may lie at another site", "energy_eV": -0.42, "lengths_Å": {"F98–Si75": 2.57, "F98–O73": 2.04}, "bonded_neighbours_Å": {"O73": "Si75 1.64, Si67 1.65", "Si75": "O64 1.62, O80 1.62, O89 1.64, O73 1.64", "F98": "none"}, "bader_charges_e": {"O73": -1.46, "Si75": 3.35, "F98": -0.26}, "moments_muB": {"cell": 1.0, "F98": 0.71, "O73": 0.24}, "gap_eV": {"r²SCAN+rVV10": 1.89, "HSE06-D3(BJ)": 3.54}, "dipole_e_Å": -0.97}, {"state": "the path's start", "is": "no minimum, but the outer end of the line along which the etchant was led", "energy_eV": -0.06, "lengths_Å": {"Si74–F98": 3.71, "Si74–O77": 1.6}}, {"state": "the path's end", "is": "a minimum", "energy_eV": -1.09, "lengths_Å": {"Si74–F98": 1.56, "Si74–O77": 3.1}, "bonded_neighbours_Å": {"Si74": "F98 1.56, F96 1.57, F94 1.57, O63 1.60", "O77": "Si69 1.64", "F98": "Si74 1.56"}, "bader_charges_e": {"Si74": 3.39, "O77": -0.89, "F98": -0.85}, "moments_muB": {"cell": 1.0, "O77": 0.83}, "gap_eV": {"r²SCAN+rVV10": 2.14, "HSE06-D3(BJ)": 3.73}, "dipole_e_Å": -0.77}]}, "structures": {"about": "Positions in Å of the reacting groups and the atoms that hold them, with the vacuum along +z. The minima and saddles are r²SCAN+rVV10's. The slab is periodic in its plane, so two bonded atoms may be printed a cell apart.", "the path's start": "O63 6.72 3.19 13.18; Si69 6.04 -0.43 14.30; Si74 5.74 2.69 14.35; O77 5.96 1.13 14.65; F94 4.25 2.93 13.91; F96 6.01 3.52 15.64; F98 4.76 1.76 17.80", "the path's end": "O63 6.76 3.28 13.20; Si69 6.27 -0.84 14.39; Si74 5.40 3.29 14.03; O77 6.63 0.63 15.02; F94 4.54 2.02 13.70; F96 4.56 4.55 13.62; F98 5.66 3.37 15.57"}, "notes_on_the_results": {"doubts": ["This is one patch of 1.5 nm² of one glass, whose sites differ from each other and from other patches'. It has strained small rings, and hollows about 5 Å deep. Its highest filled level lies at its back."]}, "run_times": ["search for the lowest product with the learned potential PET-MAD and D3(BJ), 2 runs (97 to 98 atoms): 362 to 654 s each on 16 vCPUs (AMD EPYC).", "r²SCAN+rVV10 relaxation, with the learned potential PET-MAD choosing the steps, 9 runs (95 to 98 atoms): 36 to 846 s each on 16 vCPUs (AMD EPYC, Intel Xeon, Intel Xeon 6975P-C).", "r²SCAN+rVV10 single point, with a search for lower electronic states, 13 runs (95 to 98 atoms): 47 to 465 s each on 16 vCPUs (AMD EPYC, AMD EPYC 9755, Intel Xeon, Intel Xeon 6975P-C).", "r²SCAN+rVV10 relaxation of a molecule in the DFT code, with the learned potential PET-MAD choosing the steps, 2 runs (1 to 2 atoms): 11 to 19 s each on 8 vCPUs (AMD EPYC).", "r²SCAN+rVV10 single point of a molecule in the DFT code, with a search for lower electronic states, 2 runs (1 to 2 atoms): 17 to 22 s each on 8 vCPUs (AMD EPYC).", "relaxations with the learned potential PET-MAD and D3(BJ) (97 atoms): 378 s on 8 vCPUs (AMD EPYC).", "search for the step's paths with the learned potential PET-MAD and D3(BJ) (98 atoms): 1,615 s on 16 vCPUs (Intel Xeon).", "starts for a second search with the learned potential PET-MAD and D3(BJ) (98 atoms): 210 s on 8 vCPUs (Intel Xeon).", "searches for saddles and their ends with a learned potential, and not DFT (98 atoms): 80 s on one shared H100.", "single points on a second search's paths with the learned potential PET-MAD and D3(BJ) (98 atoms): 44 s on 4 vCPUs (AMD EPYC).", "r²SCAN+rVV10 search for saddles and their ends in the DFT code, with the learned potential PET-MAD choosing the steps, 2 runs (98 atoms): 738 to 5,788 s each on 16 vCPUs (AMD EPYC, Intel Xeon 6975P-C).", "first guesses at the step's saddles with the learned potential PET-MAD and D3(BJ) (98 atoms): 424 s on 16 vCPUs (AMD EPYC).", "relaxations with a learned potential, and not DFT (98 atoms): 48 s on one shared H100.", "checks of the proposed structures with the learned potential PET-MAD and D3(BJ) (98 atoms): 35 s on 8 vCPUs (AMD EPYC).", "rev-vdW-DF2 single point of a molecule in the DFT code, with a search for lower electronic states (1 atoms): 17 s on 8 vCPUs (AMD EPYC).", "RPBE single point of a molecule in the DFT code, with a search for lower electronic states (1 atoms): 8 s on 8 vCPUs (AMD EPYC).", "HSE06-D3(BJ) single point of a molecule in the DFT code, with a search for lower electronic states (1 atoms): 10 s on 8 vCPUs (AMD EPYC).", "rev-vdW-DF2 single point, with a search for lower electronic states (97 atoms): 32 s on 16 vCPUs (AMD EPYC).", "RPBE single point, with a search for lower electronic states (97 atoms): 32 s on 16 vCPUs (Intel Xeon).", "HSE06-D3(BJ) single point, with a search for lower electronic states (97 atoms): 339 s on 16 vCPUs (Intel Xeon).", "rev-vdW-DF2 single points on 2 structures in the DFT code, with a search for lower electronic states, 2 runs (98 atoms): 115 to 170 s each on 16 vCPUs (AMD EPYC 9755, Intel Xeon).", "RPBE single points on 2 structures in the DFT code, with a search for lower electronic states, 2 runs (98 atoms): 113 to 132 s each on 16 vCPUs (Intel Xeon, Intel Xeon 6975P-C).", "HSE06-D3(BJ) single points on 2 structures in the DFT code, with a search for lower electronic states (98 atoms): 885 s on 16 vCPUs (Intel Xeon).", "r²SCAN+rVV10 force constants by finite differences in the DFT code, 5 runs (97 to 98 atoms): 725 to 1,344 s each on 16 vCPUs (AMD EPYC, Intel Xeon, Intel Xeon 6975P-C).", "r²SCAN+rVV10 force constants by finite differences in the DFT code (1 atoms): 24 s on 8 vCPUs (AMD EPYC).", "search for open lines to the bond with the learned potential PET-MAD and D3(BJ) (98 atoms): 1,348 s on 16 vCPUs (AMD EPYC).", "r²SCAN+rVV10 search for a direct attack in the DFT code, with the learned potential PET-MAD choosing the steps, 5 runs (98 atoms): 1,524 to 2,447 s each on 16 vCPUs (AMD EPYC, Intel Xeon).", "search for an intact product with the learned potential PET-MAD and D3(BJ) (98 atoms): 576 s on 16 vCPUs (Intel Xeon).", "ωB97M-V single point of a molecule in the DFT code, with a search for lower electronic states (1 atoms): 30 s on 8 vCPUs (AMD EPYC).", "ωB97M-V single point, with a search for lower electronic states (97 atoms): 1,082 s on 16 vCPUs (Intel Xeon).", "HSE06-D3(BJ) single points on 2 structures in the DFT code, with a search for lower electronic states (98 atoms): 27 s on one H100.", "ωB97M-V single points on 2 structures in the DFT code, with a search for lower electronic states (98 atoms): 59 s on one H100.", "single points of a molecule or a capped cluster in HSE06-D3(BJ), ωB97M-V, r²SCAN+rVV10, in a triple-zeta basis, in the DFT code, 4 runs (1 to 11 atoms): 3 to 259 s each on 8 vCPUs (AMD EPYC, AMD EPYC 9755, Intel Xeon).", "CCSD(T) of a molecule or a capped cluster in a triple-zeta basis, with MP2 in a quadruple-zeta one, in the DFT code, 3 runs (10 to 11 atoms): 68 to 343 s each on 16 vCPUs (AMD EPYC 9755, Intel Xeon, Intel Xeon 6975P-C).", "CCSD(T) of a molecule or a capped cluster in a triple-zeta basis, with MP2 in a quadruple-zeta one, in the DFT code (1 atoms): 5 s on 8 vCPUs (AMD EPYC)."]}